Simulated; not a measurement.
{"formula": "C14H11LiO4", "space_group": "P-1", "property": "point defect", "of": {"defect": "F on O's site", "site": ["O", "2i", 0.344, 0.2774, 0.0992]}, "method": {"name": "r²SCAN+rVV10 supercell at one k-point, searched from several starting structures in PBEsol, corrected for its size, and set against HSE06's band edges", "program": "VASP 6.6.1, with our DFT code for the band edges and the permittivity, and pydefect 0.10.1 for the correction"}, "notes": ["Only the nearest neighbours are listed, so longer bonds may be left out.", "The remaining notes are on the crystal's structure and ground state.", "The gap in r²SCAN+rVV10 is typically 20 to 30% too narrow, by our tests."], "caution": "Some of these results are doubtful; see the notes after them.", "values": {"stable_charges": null, "transition_levels": null, "formation_energy_with_fermi_level_at_valence_band_top_eV": null, "formation_energy_with_fermi_level_in_mid_gap_eV": null}, "structure": {"cell": {"a": 5.359, "b": 8.265, "c": 13.14, "alpha": 95.68, "beta": 94.6, "gamma": 95.04}, "sites": [["Li", "2i", 0.2034, 0.0586, 0.0614], ["H", "2i", 0.0467, 0.1635, 0.6307], ["H", "2i", 0.0278, 0.444, 0.9216], ["H", "2i", 0.079, 0.2206, 0.2246], ["H", "2i", 0.1387, 0.3697, 0.3989], ["H", "2i", 0.1622, 0.7743, 0.2094], ["H", "2i", 0.185, 0.6673, 0.4798], ["H", "2i", 0.3712, -0.0054, 0.2929], ["H", "2i", 0.3631, 0.4583, 0.2624], ["H", "2i", 0.4161, 0.7665, 0.0404], ["H", "2i", 0.444, 0.3235, 0.6035], ["H", "2i", 0.4291, 0.1423, 0.4672], ["C", "2i", 0.0118, 0.2948, 0.7778], ["C", "2i", 0.0292, 0.7131, 0.6241], ["C", "2i", 0.0615, 0.7977, 0.7218], ["C", "2i", 0.1288, 0.2608, 0.6884], ["C", "2i", 0.1194, 0.4173, 0.8523], ["C", "2i", 0.2119, 0.7338, 0.5559], ["C", "2i", 0.278, 0.9035, 0.7519], ["C", "2i", 0.3164, 0.9948, 0.857], ["C", "2i", 0.3533, 0.3498, 0.6732], ["C", "2i", 0.3451, 0.5057, 0.8374], ["C", "2i", 0.4277, 0.8398, 0.5855], ["C", "2i", 0.4618, 0.4717, 0.7476], ["C", "2i", 0.461, 0.9234, 0.6832], ["C", "2i", 0.4616, 0.6394, 0.9138], ["O", "2i", 0.1379, 0.9928, 0.9135], ["O", "2i", 0.3388, 0.6643, 0.9958], ["O", "2i", 0.344, 0.2774, 0.0992], ["O", "2i", 0.4673, 0.931, 0.115]], "relaxed_in": "r²SCAN+rVV10", "starting_structure": "a measured one from the Crystallography Open Database"}, "ground_state": {"method": "r²SCAN+rVV10", "program": "our DFT code", "energy_above_hull_meV_per_atom": 153, "magnetic_order": "none"}, "notes_on_the_results": {"notes": ["Charges from +1 to −1 were calculated, in a supercell of 120 atoms whose images lie 9.4 Å apart. There, at one mean-value k-point, away from Γ, VASP relaxed eleven defect structures with PBEsol, and then, with r²SCAN+rVV10, the best at each charge that the defect held. A relaxation stops, often at its first step in the second functional, once it is predicted to gain under 4 meV more in the first or 8 meV in the second, and that gain is counted. One that runs out of steps may have up to 50 meV left. The size correction (after Kumagai and Oba) uses a static permittivity of 2.6 to 4.2 by axis. Of three sites it is on the one that is lowest at a charge of +1, by 0.04 and 0.21 eV in PBEsol. Its other charges were started only there, and on another site its levels may differ. Of the four sites that O has, only three were calculated.", "The band edges are HSE06's, by our DFT code, 4.4 eV apart. Aligned by the mean electrostatic potential, HSE06's valence-band top lies 0.35 eV below r²SCAN+rVV10's, and its conduction-band bottom 0.40 eV above r²SCAN+rVV10's, whose gap is 3.68 eV with the supercell's settings. Unless it is said below, a deep level stays put while those edges move, so its depth changes by that edge's shift.", "The defect's levels aren't settled, since at a charge of −1 the whole cell rearranged. Started from the same rearrangement, the perfect supercell gains nothing that matters in PBEsol, so the rearrangement is the defect's own, and reaches too far for this cell.", "The study goes on without counting those runs of the defect, so none of the numbers below is settled. That leaves no calculated state at a charge of −1, though one there may be stable. It may lie far lower, so any formation energy below may be far too high, and any charge beyond those that were calculated is a guess. As the Fermi level rises through the gap, the defect's charge goes from +1 to 0. (+1/0) lies 3.03 eV above the valence-band top and 1.41 eV below the conduction-band bottom. A missing state could only deepen the donor level.", "At a charge of +1, it has 1 C at 1.40 Å, where O had 1 C at 1.23 Å. At a charge of 0, with one unpaired electron and 62% of the atoms' spin on four C and one O, it has 1 C at 1.43 Å, where O had 1 C at 1.23 Å.", "Formation energy, not settled: 2.09 eV with the Fermi level in mid-gap (−0.12 eV at the valence-band top and 2.90 eV at the conduction-band bottom), with chemical potentials, counted from the elements at 0 K, of −4.09 eV for F and −2.56 eV for O, in equilibrium with elemental C, solid CH₄ from the Materials Project, solid H₂O from the Materials Project, solid Li₂CO₃ from the Materials Project and solid LiF from the Materials Project. By these energies the crystal can't form from H₂ and O₂ at 1000 K and 1 bar (−0.71 eV for H and −1.10 eV for O), so, of the growths that its competing phases allow, the one that needs the least of those gases is taken, whether or not it is the best. Where the energy is below zero, the defect would form until it had moved the Fermi level. These energies put the crystal 153 meV per atom above its competing phases of other formulas, so it is taken as level with them, which narrows the chemical potentials' range or fixes them.", "At a charge of 0 the defect can capture a hole from the valence-band top, which frees 3.03 eV. Its luminescence isn't settled, since its levels aren't, so these numbers are only for information. The atoms then move, by 1.4 amu^½ Å in mass-weighted distance, and give 0.42 eV to phonons, so the emission peaks at 2.61 eV. Of that relaxation, 0.12 eV is the correction for the cell's size, mostly for the ions' polarisation beyond it. The motion and its forces are only those within the cell. By the forces that set off that motion, the phonons' mean energy is 154 meV, and so the Huang–Rhys factor is 2.7. That makes the band 0.60 eV wide at half its height in the cold, and 0.60 eV at 300 K. The two states' parabolas cross 4.1 eV up, which is the classical barrier to capture without light. Any error in HSE06's gap passes into these energies.", "At a charge of −1 at least one starting structure didn't settle, or rearranged the whole cell, and is left out.", "These further numbers aren't settled. A state at a charge of −1 isn't counted, since the whole cell rearranged. If it is counted, then by r²SCAN+rVV10's own states, at +1, 0 and −1, (0/−1) lies 1.12 eV below the conduction-band bottom.", "The remaining notes are on the crystal's structure and ground state.", "Its volume ends 5% smaller than in the measured structure from which it began. The calculation leaves out thermal and zero-point expansion."], "on_the_method": {"known_error": "Twenty donors' levels were 0.15 eV from measured ones on average, but the seven deeper than 0.1 eV were 0.4 off and the worst 1.4; formation energies were 0.5 eV off for Schottky and Frenkel pairs, nearly all in halides, and a like calculation of neutral oxygen vacancies was 0.8 eV off."}}, "run_times": {"this_property": ["Our DFT code, r²SCAN single point, 2 runs (60 atoms): 10 s (18 k-points) and 20 s (80 k-points) on 16 vCPUs (AMD EPYC).", "Our DFT code, r²SCAN single point with band energies, 3 runs (60 atoms, 18 k-points): from 10 s (bands at 15 k-points) to 23 s (bands at 88 k-points) on 16 vCPUs (AMD EPYC), summing to 52 s.", "Our DFT code, HSE06 single point with band energies (60 atoms, 12 k-points, bands at 2 k-points): 2.4 min on 16 vCPUs (AMD EPYC).", "Our DFT code, r²SCAN single point with band energies (60 atoms, 36 k-points, bands at 4 k-points): 9 s on 16 vCPUs (AMD EPYC).", "Our DFT code, r²SCAN DFPT Γ-point phonons, permittivity and Born charges with their ground state (60 atoms, 18 k-points, further k-points of its own for the field's response): 89 s on 16 vCPUs (AMD EPYC).", "pydefect, finite-size charge corrections, 13 runs: 2 to 4 s each on 4 vCPUs (AMD EPYC), summing to 36 s.", "Its runs, timed or not, include those on the perfect crystal, and any on an element, but not those behind its hull of competing phases."]}}